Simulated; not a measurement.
{"formula": "LiTlThCl6", "space_group": "P-31c", "property": "refractive index and optical absorption", "method": {"name": "r²SCAN+rVV10 by independent particles, moved to HSE06's gap, without excitons, local fields, phonons or spin–orbit coupling", "program": "dft", "known_error": "In our tests on 54 crystals with direct gaps over 1.2 eV, it missed the refractive index measured below the gap by 3% on average, while Abbe numbers were about a quarter too high, and absorption near the edge was often only half the measured."}, "notes": ["If p, d or f levels of Tl form a band edge, spin–orbit coupling mixes them, which can brighten a weak or forbidden transition, though not one that parity forbids, and can shrink the spread between polarisations.", "The onsets share the error of HSE06's gap. In our tests on ten halides of Tl or Pb, HSE06 without spin–orbit coupling missed the measured gap by 0.3 eV on average, either way.", "In our tests on five halides of Tl or Pb, HSE06's gap with the coupling was 0.4 to 1.0 eV narrower than the measured one.", "The remaining notes are on the crystal's structure and ground state.", "Without spin–orbit coupling, the gap in r²SCAN+rVV10 of a halide of Tl or Pb is typically about 10% too narrow.", "With spin–orbit coupling a gap in r²SCAN+rVV10 is usually too narrow, so it needn't be nearer the real one than the gap without."], "caution": "Some of these results are doubtful; see the notes after them.", "values": {"refractive_index_at_long_wavelengths": 1.76, "electronic_permittivity": 3.1, "refractive_index_at_589_nm": 1.79, "birefringence_at_long_wavelengths": 0.003, "birefringence_at_589_nm": 0.003, "abbe_number": 35, "onset_of_direct_absorption_at_1_per_μm_eV": 5.62, "onset_above_band_gap_eV": 0.41, "onset_of_direct_absorption_at_10_per_μm_eV": 5.87, "direct_absorption_at_589_nm_per_μm": 0, "efficiency_of_an_ideal_solar_cell_0.5_μm_thick_by_direct_absorption_percent": 0.0}, "structure": {"cell": {"a": 6.832, "c": 13.502}, "sites": [["Li", "2c", "1/3", "2/3", 0.25], ["Tl", "2b", 0, 0, 0], ["Th", "2d", "2/3", "1/3", 0.25], ["Cl", "12i", 0.0123, 0.3782, 0.1378]], "relaxed_in": "r²SCAN+rVV10", "starting_structure": "a calculated one from the Alexandria database"}, "ground_state": {"method": "r²SCAN+rVV10", "program": "dft", "energy_above_hull_meV_per_atom": 64, "magnetic_order": "none"}, "notes_on_the_results": {"notes": ["Every transition is moved up by 1.17 eV, which makes the least direct gap 5.42 eV, as in HSE06. The band gap in HSE06 is 5.21 eV, and without phonons nothing is absorbed between the two.", "The transition across r²SCAN+rVV10's least direct gap, at Γ, is forbidden or nearly so: its Kane energy 2|p|²/m is under 0.01 eV. The first transition at that point whose mean Kane energy is 1 eV or more lies 0.70 eV higher.", "Some polarisation reaches 1 per μm at 5.56 eV, and at 5.73 eV all of them do, a spread of 0.18 eV. By axis, it is first reached at 5.73 eV across c and 5.56 eV along c.", "Up to 12 eV, the mean ε₂, smoothed by 0.1 eV, has peaks of 6.3 at 7.6 eV and 3.7 at 11.0 eV.", "Spin–orbit coupling, which is left out, narrows the least direct gap by 0.39 eV, and may move the onsets by as much."]}, "run_times": {"this_property": ["HSE06 single point with band energies (18 atoms, 12 k-points, bands at 3 k-points): 30 s on 16 vCPUs (Intel Xeon).", "r²SCAN+rVV10 single point with independent-particle optics (18 atoms, 32 k-points, 190 bands, k·p interpolation between the k-points): 90 s on 4 vCPUs (AMD EPYC).", "r²SCAN+rVV10 single point with independent-particle optics (18 atoms, 32 k-points, 1 k-point for the optics, 70 empty bands): 34 s on 4 vCPUs (AMD EPYC).", "Together these used 16 vCPU-minutes."]}}